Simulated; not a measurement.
{"material": "amorphous Si₀.₇Sr₀.₃O₁.₂₄N₀.₃₁ on GaN", "family": "amorphous insulators on GaN and silicon carbide", "design": {"channel": "GaN", "host": "Si", "guest": "Sr", "share": 0.3, "nitrogen": 0.2}, "what": "one periodic stack of amorphous Si₀.₇Sr₀.₃O₁.₂₄N₀.₃₁ and GaN(0001), with two interfaces", "formula": "Ga120Sr14H18N136O65Si33", "method": "Quenched from the melt with the learned potential PET-MAD, and partly relaxed in r²SCAN with the channel's inner planes held. The barriers use this stack's line-up, HSE06 edges for the channel, and dielectric-dependent PBE0 edges for the vibrating glass. The channel is two mirrored halves, whose backs are capped with hydrogen and face each other across a gap.", "check_against_measurements": {"summary": "Barriers for holes were compared with 18 photoemission values from three groups, mostly of simple oxides on GaN. A change of insulator within one group's values was 0.63 eV off, against 1.03 eV for predicting no change, but among the metal oxides alone it was hardly better than predicting no change. Barriers for electrons failed the same check (1.6 eV off, no better than no change), and oxynitrides, the interface's own dipole and the other properties are unchecked.", "properties": {"barrier for holes": {"bar": "missed, with an error in a change of 0.63 eV, where 0.5 was allowed and predicting no change gives 1.03", "least_change_taken_as_resolved": "0.65 eV"}}, "failed": {"barrier for electrons": "an error in a change of 1.63 eV, against a bar of 0.50 and 1.60 for predicting no change"}}, "known_limit": "Against 12 measured cases on GaN and SiC, ten of this method's conduction edges were within about 0.8 eV, as often high as low. MgO's was about 3 eV too low, and that of an oxide of Al and Ti 1.5 eV too high. So a change in the barrier for electrons between insulators was no better than predicting none.", "caveats": ["By our own rule, a cell is partly crystallised if its cations' strongest Bragg peak is over half a perfect crystal's. Glassy ones have 0.15 to 0.4 of it, and some lie between.", "The hybrid's gaps of these glasses can miss those of real films by about 2 eV either way. Silica's is 9.9 eV against a measured 8.9 (Afanas'ev and Stesmans, 2000), and MgO's barriers on GaN are 2.3 eV for holes and 0.1 for electrons, against a measured 1.2 and 2.8 (Supardan and colleagues, 2019)."], "against_photoemission": "This very pair wasn't compared. In the check's SiO₂ on GaN, the barrier for holes is within 0.1 eV of the median of 2 series of measurements (whose values span 1.2 eV). Nitrogen moves the valence edge, and this design may miss by another amount.", "quench_ps": 13.8, "partly_crystallised": false, "strongest_bragg_peak_of_the_cations": 0.167, "barriers_ev": {"electrons": 2.511, "holes": 0.864}, "r2scan_gap_at_one_k_point_ev": 0.893, "largest_force_left_ev_angstrom": 0.121, "structure_from_learned_potential": {"lattice_angstrom": [[9.567, 5.524, 0.0], [-9.567, 5.524, 0.0], [0.0, 0.0, 47.699]], "sites_fractional": [["Ga", 0.9971, 0.5039, 0.5894], ["Ga", 0.1732, 0.8395, 0.588], ["Ga", 0.9992, 0.0052, 0.5863], ["Ga", 0.166, 0.3316, 0.5881], ["Ga", 0.3352, 0.6704, 0.581], ["Ga", 0.3312, 0.1625, 0.5881], ["Ga", 0.4966, 0.4969, 0.5946], ["Ga", 0.6699, 0.8369, 0.5846], ["Ga", 0.5056, 0.0114, 0.5903], ["Ga", 0.6699, 0.344, 0.5878], ["Ga", 0.8392, 0.6774, 0.5849], ["Ga", 0.8319, 0.1708, 0.588], ["N", 0.166, 0.6679, 0.5754], ["N", 0.34, 0.0032, 0.5741], ["N", 0.1672, 0.1688, 0.5737], ["N", 0.3352, 0.5018, 0.5762], ["N", 0.5001, 0.8406, 0.5749], ["N", 0.4971, 0.3363, 0.5764], ["N", 0.6602, 0.6619, 0.5755], ["N", 0.8344, 0.0076, 0.573], ["N", 0.6685, 0.175, 0.5747], ["N", 0.8375, 0.5071, 0.5731], ["N", 0.0097, 0.8438, 0.5732], ["N", 0.0021, 0.3389, 0.5762], ["Ga", 0.1641, 0.6666, 0.5333], ["Ga", 0.3348, 0.001, 0.5337], ["Ga", 0.1669, 0.1664, 0.5334], ["Ga", 0.3344, 0.498, 0.5338], ["Ga", 0.5013, 0.8367, 0.533], ["Ga", 0.4996, 0.3341, 0.5349], ["Ga", 0.6644, 0.6639, 0.5341], ["Ga", 0.8346, 0.0021, 0.5328], ["Ga", 0.6667, 0.1678, 0.534], ["Ga", 0.8337, 0.5001, 0.5332], ["Ga", 0.0018, 0.8352, 0.533], ["Ga", 0.0002, 0.3341, 0.5344], ["N", 0.0, 0.5, 0.5204], ["N", 0.1667, 0.8333, 0.5204], ["N", 0.0, 0.0, 0.5204], ["N", 0.1667, 0.3333, 0.5204], ["N", 0.3333, 0.6667, 0.5204], ["N", 0.3333, 0.1667, 0.5204], ["N", 0.5, 0.5, 0.5204], ["N", 0.6667, 0.8333, 0.5204], ["N", 0.5, 0.0, 0.5204], ["N", 0.6667, 0.3333, 0.5204], ["N", 0.8333, 0.6667, 0.5204], ["N", 0.8333, 0.1667, 0.5204], ["Ga", 0.0, 0.5, 0.4793], ["Ga", 0.1667, 0.8333, 0.4793], ["Ga", 0.0, 0.0, 0.4793], ["Ga", 0.1667, 0.3333, 0.4793], ["Ga", 0.3333, 0.6667, 0.4793], ["Ga", 0.3333, 0.1667, 0.4793], ["Ga", 0.5, 0.5, 0.4793], ["Ga", 0.6667, 0.8333, 0.4793], ["Ga", 0.5, 0.0, 0.4793], ["Ga", 0.6667, 0.3333, 0.4793], ["Ga", 0.8333, 0.6667, 0.4793], ["Ga", 0.8333, 0.1667, 0.4793], ["N", 0.1667, 0.6667, 0.4659], ["N", 0.3333, 1.0, 0.4659], ["N", 0.1667, 0.1667, 0.4659], ["N", 0.3333, 0.5, 0.4659], ["N", 0.5, 0.8333, 0.4659], ["N", 0.5, 0.3333, 0.4659], ["N", 0.6667, 0.6667, 0.4659], ["N", 0.8333, 1.0, 0.4659], ["N", 0.6667, 0.1667, 0.4659], ["N", 0.8333, 0.5, 0.4659], ["N", 0.0, 0.8333, 0.4659], ["N", 1.0, 0.3333, 0.4659], ["Ga", 0.1667, 0.6667, 0.4249], ["Ga", 0.3333, 1.0, 0.4249], ["Ga", 0.1667, 0.1667, 0.4249], ["Ga", 0.3333, 0.5, 0.4249], ["Ga", 0.5, 0.8333, 0.4249], ["Ga", 0.5, 0.3333, 0.4249], ["Ga", 0.6667, 0.6667, 0.4249], ["Ga", 0.8333, 1.0, 0.4249], ["Ga", 0.6667, 0.1667, 0.4249], ["Ga", 0.8333, 0.5, 0.4249], ["Ga", 0.0, 0.8333, 0.4249], ["Ga", 1.0, 0.3333, 0.4249], ["N", 0.0, 0.5, 0.4115], ["N", 0.1667, 0.8333, 0.4115], ["N", 0.0, 0.0, 0.4115], ["N", 0.1667, 0.3333, 0.4115], ["N", 0.3333, 0.6667, 0.4115], ["N", 0.3333, 0.1667, 0.4115], ["N", 0.5, 0.5, 0.4115], ["N", 0.6667, 0.8333, 0.4115], ["N", 0.5, 0.0, 0.4115], ["N", 0.6667, 0.3333, 0.4115], ["N", 0.8333, 0.6667, 0.4115], ["N", 0.8333, 0.1667, 0.4115], ["Ga", 0.0, 0.5, 0.3704], ["Ga", 0.1667, 0.8333, 0.3704], ["Ga", 0.0, 0.0, 0.3704], ["Ga", 0.1667, 0.3333, 0.3704], ["Ga", 0.3333, 0.6667, 0.3704], ["Ga", 0.3333, 0.1667, 0.3704], ["Ga", 0.5, 0.5, 0.3704], ["Ga", 0.6667, 0.8333, 0.3704], ["Ga", 0.5, 0.0, 0.3704], ["Ga", 0.6667, 0.3333, 0.3704], ["Ga", 0.8333, 0.6667, 0.3704], ["Ga", 0.8333, 0.1667, 0.3704], ["N", 0.1667, 0.6667, 0.357], ["N", 0.3333, 1.0, 0.357], ["N", 0.1667, 0.1667, 0.357], ["N", 0.3333, 0.5, 0.357], ["N", 0.5, 0.8333, 0.357], ["N", 0.5, 0.3333, 0.357], ["N", 0.6667, 0.6667, 0.357], ["N", 0.8333, 1.0, 0.357], ["N", 0.6667, 0.1667, 0.357], ["N", 0.8333, 0.5, 0.357], ["N", 0.0, 0.8333, 0.357], ["N", 1.0, 0.3333, 0.357], ["H", 0.3333, 1.0, 0.3356], ["H", 0.1667, 0.1667, 0.3356], ["H", 0.3333, 0.5, 0.3356], ["H", 0.5, 0.8333, 0.3356], ["H", 0.6667, 0.6667, 0.3356], ["H", 0.6667, 0.1667, 0.3356], ["H", 0.8333, 0.5, 0.3356], ["H", 0.0, 0.8333, 0.3356], ["H", 1.0, 0.3333, 0.3356], ["Ga", 0.0012, 0.5017, 0.9997], ["Ga", 0.1661, 0.8334, 0.0027], ["Ga", 0.0012, 0.996, 0.0019], ["Ga", 0.1668, 0.3308, 0.0014], ["Ga", 0.3297, 0.6645, 0.9994], ["Ga", 0.3293, 0.162, 0.0006], ["Ga", 0.4953, 0.494, 1.0], ["Ga", 0.6696, 0.8313, 0.9989], ["Ga", 0.4978, 0.9988, 0.9984], ["Ga", 0.6609, 0.3334, 0.0004], ["Ga", 0.8338, 0.6662, 0.0003], ["Ga", 0.8384, 0.1636, 0.998], ["N", 0.1664, 0.6645, 0.0146], ["N", 0.3363, 1.0, 0.0147], ["N", 0.1664, 0.1644, 0.0148], ["N", 0.3318, 0.5006, 0.013], ["N", 0.5008, 0.8321, 0.011], ["N", 0.4958, 0.3296, 0.0148], ["N", 0.6624, 0.662, 0.013], ["N", 0.8311, 0.9981, 0.0139], ["N", 0.6692, 0.1658, 0.0105], ["N", 0.8318, 0.4976, 0.0125], ["N", 0.9992, 0.8302, 0.0153], ["N", 0.9979, 0.333, 0.0129], ["Ga", 0.1668, 0.6661, 0.0549], ["Ga", 0.3343, 0.0006, 0.0549], ["Ga", 0.1671, 0.1662, 0.055], ["Ga", 0.3335, 0.5004, 0.0543], ["Ga", 0.5003, 0.8333, 0.0535], ["Ga", 0.4992, 0.3328, 0.0549], ["Ga", 0.666, 0.6661, 0.054], ["Ga", 0.8328, 1.0, 0.0545], ["Ga", 0.6674, 0.1663, 0.0533], ["Ga", 0.8335, 0.5001, 0.0541], ["Ga", 0.9999, 0.833, 0.0553], ["Ga", 0.9992, 0.3332, 0.0541], ["N", 0.0, 0.5, 0.0679], ["N", 0.1667, 0.8333, 0.0679], ["N", 0.0, 0.0, 0.0679], ["N", 0.1667, 0.3333, 0.0679], ["N", 0.3333, 0.6667, 0.0679], ["N", 0.3333, 0.1667, 0.0679], ["N", 0.5, 0.5, 0.0679], ["N", 0.6667, 0.8333, 0.0679], ["N", 0.5, 0.0, 0.0679], ["N", 0.6667, 0.3333, 0.0679], ["N", 0.8333, 0.6667, 0.0679], ["N", 0.8333, 0.1667, 0.0679], ["Ga", 0.0, 0.5, 0.1089], ["Ga", 0.1667, 0.8333, 0.1089], ["Ga", 0.0, 0.0, 0.1089], ["Ga", 0.1667, 0.3333, 0.1089], ["Ga", 0.3333, 0.6667, 0.1089], ["Ga", 0.3333, 0.1667, 0.1089], ["Ga", 0.5, 0.5, 0.1089], ["Ga", 0.6667, 0.8333, 0.1089], ["Ga", 0.5, 0.0, 0.1089], ["Ga", 0.6667, 0.3333, 0.1089], ["Ga", 0.8333, 0.6667, 0.1089], ["Ga", 0.8333, 0.1667, 0.1089], ["N", 0.1667, 0.6667, 0.1223], ["N", 0.3333, 1.0, 0.1223], ["N", 0.1667, 0.1667, 0.1223], ["N", 0.3333, 0.5, 0.1223], ["N", 0.5, 0.8333, 0.1223], ["N", 0.5, 0.3333, 0.1223], ["N", 0.6667, 0.6667, 0.1223], ["N", 0.8333, 1.0, 0.1223], ["N", 0.6667, 0.1667, 0.1223], ["N", 0.8333, 0.5, 0.1223], ["N", 0.0, 0.8333, 0.1223], ["N", 1.0, 0.3333, 0.1223], ["Ga", 0.1667, 0.6667, 0.1633], ["Ga", 0.3333, 1.0, 0.1633], ["Ga", 0.1667, 0.1667, 0.1633], ["Ga", 0.3333, 0.5, 0.1633], ["Ga", 0.5, 0.8333, 0.1633], ["Ga", 0.5, 0.3333, 0.1633], ["Ga", 0.6667, 0.6667, 0.1633], ["Ga", 0.8333, 1.0, 0.1633], ["Ga", 0.6667, 0.1667, 0.1633], ["Ga", 0.8333, 0.5, 0.1633], ["Ga", 0.0, 0.8333, 0.1633], ["Ga", 1.0, 0.3333, 0.1633], ["N", 0.0, 0.5, 0.1768], ["N", 0.1667, 0.8333, 0.1768], ["N", 0.0, 0.0, 0.1768], ["N", 0.1667, 0.3333, 0.1768], ["N", 0.3333, 0.6667, 0.1768], ["N", 0.3333, 0.1667, 0.1768], ["N", 0.5, 0.5, 0.1768], ["N", 0.6667, 0.8333, 0.1768], ["N", 0.5, 0.0, 0.1768], ["N", 0.6667, 0.3333, 0.1768], ["N", 0.8333, 0.6667, 0.1768], ["N", 0.8333, 0.1667, 0.1768], ["Ga", 0.0, 0.5, 0.2178], ["Ga", 0.1667, 0.8333, 0.2178], ["Ga", 0.0, 0.0, 0.2178], ["Ga", 0.1667, 0.3333, 0.2178], ["Ga", 0.3333, 0.6667, 0.2178], ["Ga", 0.3333, 0.1667, 0.2178], ["Ga", 0.5, 0.5, 0.2178], ["Ga", 0.6667, 0.8333, 0.2178], ["Ga", 0.5, 0.0, 0.2178], ["Ga", 0.6667, 0.3333, 0.2178], ["Ga", 0.8333, 0.6667, 0.2178], ["Ga", 0.8333, 0.1667, 0.2178], ["N", 0.1667, 0.6667, 0.2312], ["N", 0.3333, 1.0, 0.2312], ["N", 0.1667, 0.1667, 0.2312], ["N", 0.3333, 0.5, 0.2312], ["N", 0.5, 0.8333, 0.2312], ["N", 0.5, 0.3333, 0.2312], ["N", 0.6667, 0.6667, 0.2312], ["N", 0.8333, 1.0, 0.2312], ["N", 0.6667, 0.1667, 0.2312], ["N", 0.8333, 0.5, 0.2312], ["N", 0.0, 0.8333, 0.2312], ["N", 1.0, 0.3333, 0.2312], ["H", 0.3333, 1.0, 0.2526], ["H", 0.1667, 0.1667, 0.2526], ["H", 0.3333, 0.5, 0.2526], ["H", 0.5, 0.8333, 0.2526], ["H", 0.6667, 0.6667, 0.2526], ["H", 0.6667, 0.1667, 0.2526], ["H", 0.8333, 0.5, 0.2526], ["H", 0.0, 0.8333, 0.2526], ["H", 1.0, 0.3333, 0.2526], ["Si", 0.1179, 0.4754, 0.7724], ["O", 0.2976, 0.3113, 0.8328], ["Si", 0.2254, 0.8257, 0.8944], ["N", 0.5377, 0.5511, 0.7857], ["O", 0.0962, 0.1773, 0.7954], ["O", 0.5757, 0.5509, 0.6861], ["Si", 0.2987, 0.9774, 0.7073], ["Si", 0.9753, 0.7186, 0.8529], ["O", 0.0792, 0.9029, 0.6587], ["O", 0.4781, 0.9978, 0.9582], ["O", 0.6266, 0.3392, 0.9621], ["N", 0.8754, 0.6987, 0.6231], ["O", 0.6061, 0.0396, 0.8987], ["O", 0.861, 0.8421, 0.9167], ["O", 0.918, 0.6159, 0.7592], ["Si", 0.3877, 0.4381, 0.8565], ["N", 0.8363, 0.7376, 0.8616], ["O", 0.5582, 0.9837, 0.8418], ["Sr", 0.2402, 0.1252, 0.8884], ["O", 0.8798, 0.0744, 0.8506], ["O", 0.1754, 0.6908, 0.9166], ["Si", 0.8002, 0.5406, 0.7355], ["N", 0.2524, 0.4736, 0.7928], ["O", 0.5457, 0.055, 0.6285], ["O", 0.2979, 0.4156, 0.8834], ["O", 0.8723, 0.1634, 0.9578], ["N", 0.0228, 0.3123, 0.7579], ["Si", 0.6728, 0.8474, 0.6539], ["Sr", 0.2705, 0.7906, 0.8236], ["Si", 0.3264, 0.9922, 0.9504], ["O", 0.4799, 0.3176, 0.9162], ["Si", 0.8379, 0.3218, 0.6952], ["O", 0.5023, 0.2803, 0.79], ["N", 0.4407, 0.4535, 0.6352], ["Sr", 0.5085, 0.8108, 0.9259], ["Si", 0.7494, 0.6502, 0.6838], ["O", 0.6545, 0.8012, 0.8869], ["N", 0.3034, 0.1407, 0.6272], ["Si", 0.2403, 0.9843, 0.6452], ["O", 0.0693, 0.3305, 0.8337], ["O", 0.846, 0.7027, 0.963], ["O", 0.1821, 0.0251, 0.715], ["O", 0.7531, 0.4839, 0.7995], ["Si", 0.9532, 0.1642, 0.7801], ["Sr", 0.8326, 0.0539, 0.8973], ["O", 0.7076, 0.2352, 0.6717], ["N", 0.0067, 0.7218, 0.8169], ["O", 0.9343, 0.3475, 0.8984], ["O", 0.5164, 0.7217, 0.6603], ["O", 0.3159, 0.5154, 0.6827], ["O", 0.3329, 0.9976, 0.6735], ["O", 0.6795, 0.863, 0.6212], ["O", 0.6593, 0.5818, 0.9063], ["O", 0.9819, 0.5282, 0.6284], ["Si", 0.4512, 0.5527, 0.6645], ["O", 0.2924, 0.9656, 0.9163], ["O", 0.1931, 0.5969, 0.7483], ["O", 0.6977, 0.8338, 0.9595], ["O", 0.2387, 0.8109, 0.7153], ["Sr", 0.3017, 0.1092, 0.7659], ["N", 0.7108, 0.3712, 0.8869], ["O", 0.8454, 0.1648, 0.8036], ["Si", 0.8679, 0.4077, 0.876], ["O", 0.7991, 0.4173, 0.7155], ["Sr", 0.176, 0.624, 0.6717], ["Si", 0.3006, 0.7689, 0.7443], ["Sr", 0.9942, 0.1836, 0.6608], ["O", 0.3138, 0.2842, 0.7314], ["O", 0.9622, 0.9851, 0.6246], ["Si", 0.6024, 0.4442, 0.7827], ["O", 0.8299, 0.2972, 0.848], ["Sr", 0.5985, 0.2628, 0.8356], ["O", 0.429, 0.0952, 0.8669], ["O", 0.0303, 0.5413, 0.9611], ["N", 0.1937, 0.8399, 0.9638], ["N", 0.1308, 0.8378, 0.8692], ["O", 0.4373, 0.085, 0.7237], ["N", 0.8634, 0.0447, 0.7556], ["N", 0.3437, 0.1498, 0.9603], ["O", 0.4374, 0.5794, 0.8377], ["O", 0.7017, 0.9991, 0.6657], ["O", 0.37, 0.8355, 0.881], ["Si", 0.9258, 0.592, 0.7943], ["O", 0.0199, 0.5105, 0.7925], ["Si", 0.1834, 0.3242, 0.8136], ["Sr", 0.6813, 0.8373, 0.8371], ["O", 0.517, 0.411, 0.8637], ["Si", 0.4742, 0.3158, 0.9509], ["Si", 0.2967, 0.2819, 0.6416], ["O", 0.3126, 0.8696, 0.77], ["Si", 0.4319, 0.5926, 0.8024], ["N", 0.9859, 0.9939, 0.9627], ["Si", 0.9037, 0.2132, 0.8361], ["Si", 0.6023, 0.4266, 0.8938], ["Si", 0.9411, 0.1796, 0.7327], ["Si", 0.6861, 0.1177, 0.6467], ["O", 0.0582, 0.1693, 0.9177], ["O", 0.9856, 0.399, 0.6807], ["O", 0.4742, 0.7546, 0.7992], ["O", 0.8254, 0.1919, 0.7138], ["Si", 0.2071, 0.1861, 0.7076], ["O", 0.0503, 0.1713, 0.7106], ["O", 0.3036, 0.6624, 0.9595], ["Sr", 0.7219, 0.2427, 0.9304], ["N", 0.2643, 0.2357, 0.6752], ["Sr", 0.522, 0.2847, 0.6897], ["Sr", 0.5979, 0.9569, 0.7664], ["Sr", 0.4215, 0.5393, 0.7343], ["Si", 0.849, 0.8394, 0.9508], ["Si", 0.5001, 0.9997, 0.872], ["O", 0.455, 0.442, 0.9627], ["O", 0.144, 0.2963, 0.9638], ["Si", 0.8422, 0.541, 0.6357], ["O", 0.8107, 0.5569, 0.669], ["N", 0.7949, 0.8044, 0.6668], ["Si", 0.0184, 0.1515, 0.9506], ["O", 0.8065, 0.6634, 0.7155], ["O", 0.8245, 0.1877, 0.6268], ["O", 0.9625, 0.5637, 0.8637], ["O", 0.1694, 0.2987, 0.6262], ["O", 0.4459, 0.7784, 0.7357], ["Si", 0.9304, 0.8464, 0.6422], ["Sr", 0.1596, 0.4308, 0.919], ["Si", 0.168, 0.6857, 0.9514], ["O", 0.7018, 0.4039, 0.6246], ["O", 0.234, 0.8609, 0.6251], ["O", 0.643, 0.4561, 0.7483], ["Si", 0.7576, 0.7352, 0.8912]]}, "structure_after_r2scan": {"lattice_angstrom": [[9.567, 5.524, 0.0], [-9.567, 5.524, 0.0], [0.0, 0.0, 47.699]], "sites_fractional": [["Ga", 0.9981, 0.5024, 0.5897], ["Ga", 0.1742, 0.8379, 0.5881], ["Ga", 0.9999, 0.0033, 0.5869], ["Ga", 0.1671, 0.3292, 0.5888], ["Ga", 0.3362, 0.6696, 0.5815], ["Ga", 0.3318, 0.1597, 0.5885], ["Ga", 0.4972, 0.4949, 0.5948], ["Ga", 0.6707, 0.8354, 0.585], ["Ga", 0.5067, 0.0099, 0.5909], ["Ga", 0.6708, 0.3426, 0.5881], ["Ga", 0.84, 0.6757, 0.5854], ["Ga", 0.8324, 0.1693, 0.5888], ["N", 0.1665, 0.6664, 0.5752], ["N", 0.3415, 0.0014, 0.5741], ["N", 0.1679, 0.1669, 0.5739], ["N", 0.3355, 0.5004, 0.5764], ["N", 0.5016, 0.8398, 0.5751], ["N", 0.4978, 0.3345, 0.5765], ["N", 0.6614, 0.661, 0.5755], ["N", 0.8354, 0.0066, 0.5734], ["N", 0.6696, 0.1739, 0.575], ["N", 0.8386, 0.5058, 0.5732], ["N", 0.0105, 0.8425, 0.5734], ["N", 0.0029, 0.337, 0.5766], ["Ga", 0.1642, 0.6664, 0.5334], ["Ga", 0.3351, 0.001, 0.5339], ["Ga", 0.1669, 0.1661, 0.5337], ["Ga", 0.3343, 0.4977, 0.5341], ["Ga", 0.5015, 0.8368, 0.5333], ["Ga", 0.4997, 0.3339, 0.5351], ["Ga", 0.6646, 0.6638, 0.5343], ["Ga", 0.8348, 0.0022, 0.5332], ["Ga", 0.6669, 0.1678, 0.5343], ["Ga", 0.8338, 0.5001, 0.5333], ["Ga", 0.0019, 0.8352, 0.5332], ["Ga", 0.0002, 0.3338, 0.5347], ["N", 0.0, 0.5, 0.5204], ["N", 0.1667, 0.8333, 0.5204], ["N", 0.0, 0.0, 0.5204], ["N", 0.1667, 0.3333, 0.5204], ["N", 0.3333, 0.6667, 0.5204], ["N", 0.3333, 0.1667, 0.5204], ["N", 0.5, 0.5, 0.5204], ["N", 0.6667, 0.8333, 0.5204], ["N", 0.5, 0.0, 0.5204], ["N", 0.6667, 0.3333, 0.5204], ["N", 0.8333, 0.6667, 0.5204], ["N", 0.8333, 0.1667, 0.5204], ["Ga", 0.0, 0.5, 0.4793], ["Ga", 0.1667, 0.8333, 0.4793], ["Ga", 0.0, 0.0, 0.4793], ["Ga", 0.1667, 0.3333, 0.4793], ["Ga", 0.3333, 0.6667, 0.4793], ["Ga", 0.3333, 0.1667, 0.4793], ["Ga", 0.5, 0.5, 0.4793], ["Ga", 0.6667, 0.8333, 0.4793], ["Ga", 0.5, 0.0, 0.4793], ["Ga", 0.6667, 0.3333, 0.4793], ["Ga", 0.8333, 0.6667, 0.4793], ["Ga", 0.8333, 0.1667, 0.4793], ["N", 0.1667, 0.6667, 0.4659], ["N", 0.3333, 1.0, 0.4659], ["N", 0.1667, 0.1667, 0.4659], ["N", 0.3333, 0.5, 0.4659], ["N", 0.5, 0.8333, 0.4659], ["N", 0.5, 0.3333, 0.4659], ["N", 0.6667, 0.6667, 0.4659], ["N", 0.8333, 1.0, 0.4659], ["N", 0.6667, 0.1667, 0.4659], ["N", 0.8333, 0.5, 0.4659], ["N", 0.0, 0.8333, 0.4659], ["N", 1.0, 0.3333, 0.4659], ["Ga", 0.1667, 0.6667, 0.4249], ["Ga", 0.3333, 1.0, 0.4249], ["Ga", 0.1667, 0.1667, 0.4249], ["Ga", 0.3333, 0.5, 0.4249], ["Ga", 0.5, 0.8333, 0.4249], ["Ga", 0.5, 0.3333, 0.4249], ["Ga", 0.6667, 0.6667, 0.4249], ["Ga", 0.8333, 1.0, 0.4249], ["Ga", 0.6667, 0.1667, 0.4249], ["Ga", 0.8333, 0.5, 0.4249], ["Ga", 0.0, 0.8333, 0.4249], ["Ga", 1.0, 0.3333, 0.4249], ["N", 0.0, 0.5, 0.4115], ["N", 0.1667, 0.8333, 0.4115], ["N", 0.0, 0.0, 0.4115], ["N", 0.1667, 0.3333, 0.4115], ["N", 0.3333, 0.6667, 0.4115], ["N", 0.3333, 0.1667, 0.4115], ["N", 0.5, 0.5, 0.4115], ["N", 0.6667, 0.8333, 0.4115], ["N", 0.5, 0.0, 0.4115], ["N", 0.6667, 0.3333, 0.4115], ["N", 0.8333, 0.6667, 0.4115], ["N", 0.8333, 0.1667, 0.4115], ["Ga", 0.0, 0.5, 0.3704], ["Ga", 0.1667, 0.8333, 0.3704], ["Ga", 0.0, 0.0, 0.3704], ["Ga", 0.1667, 0.3333, 0.3704], ["Ga", 0.3333, 0.6667, 0.3704], ["Ga", 0.3333, 0.1667, 0.3704], ["Ga", 0.5, 0.5, 0.3704], ["Ga", 0.6667, 0.8333, 0.3704], ["Ga", 0.5, 0.0, 0.3704], ["Ga", 0.6667, 0.3333, 0.3704], ["Ga", 0.8333, 0.6667, 0.3704], ["Ga", 0.8333, 0.1667, 0.3704], ["N", 0.1667, 0.6667, 0.357], ["N", 0.3333, 1.0, 0.357], ["N", 0.1667, 0.1667, 0.357], ["N", 0.3333, 0.5, 0.357], ["N", 0.5, 0.8333, 0.357], ["N", 0.5, 0.3333, 0.357], ["N", 0.6667, 0.6667, 0.357], ["N", 0.8333, 1.0, 0.357], ["N", 0.6667, 0.1667, 0.357], ["N", 0.8333, 0.5, 0.357], ["N", 0.0, 0.8333, 0.357], ["N", 1.0, 0.3333, 0.357], ["H", 0.3333, 1.0, 0.3356], ["H", 0.1667, 0.1667, 0.3356], ["H", 0.3333, 0.5, 0.3356], ["H", 0.5, 0.8333, 0.3356], ["H", 0.6667, 0.6667, 0.3356], ["H", 0.6667, 0.1667, 0.3356], ["H", 0.8333, 0.5, 0.3356], ["H", 0.0, 0.8333, 0.3356], ["H", 1.0, 0.3333, 0.3356], ["Ga", 0.0001, 0.4999, 0.9998], ["Ga", 0.1647, 0.8315, 0.0027], ["Ga", 0.9987, 0.9942, 0.0013], ["Ga", 0.1653, 0.3288, 0.0008], ["Ga", 0.3293, 0.6633, 0.9997], ["Ga", 0.327, 0.1584, 0.0009], ["Ga", 0.4937, 0.4923, 0.0004], ["Ga", 0.6675, 0.8296, 0.9979], ["Ga", 0.4963, 0.9972, 0.9983], ["Ga", 0.6591, 0.3318, 0.0001], ["Ga", 0.8323, 0.6652, 0.0001], ["Ga", 0.8371, 0.1624, 0.9976], ["N", 0.1653, 0.6631, 0.0148], ["N", 0.3348, 0.9975, 0.015], ["N", 0.1642, 0.1624, 0.0145], ["N", 0.3297, 0.4983, 0.0132], ["N", 0.5002, 0.8311, 0.0111], ["N", 0.4942, 0.3273, 0.0149], ["N", 0.6613, 0.6612, 0.0129], ["N", 0.8291, 0.9963, 0.0136], ["N", 0.6682, 0.1648, 0.0105], ["N", 0.8305, 0.4965, 0.0124], ["N", 0.9979, 0.8294, 0.0151], ["N", 0.997, 0.3314, 0.0128], ["Ga", 0.1666, 0.666, 0.0549], ["Ga", 0.3341, 0.0003, 0.055], ["Ga", 0.1666, 0.166, 0.0548], ["Ga", 0.3329, 0.4999, 0.0542], ["Ga", 0.5005, 0.8333, 0.0533], ["Ga", 0.4991, 0.3325, 0.0549], ["Ga", 0.6659, 0.6663, 0.0539], ["Ga", 0.8323, 0.9997, 0.0541], ["Ga", 0.6673, 0.1662, 0.0531], ["Ga", 0.8332, 0.4999, 0.0539], ["Ga", 0.9997, 0.8331, 0.0551], ["Ga", 0.9991, 0.3329, 0.0539], ["N", 0.0, 0.5, 0.0679], ["N", 0.1667, 0.8333, 0.0679], ["N", 0.0, 0.0, 0.0679], ["N", 0.1667, 0.3333, 0.0679], ["N", 0.3333, 0.6667, 0.0679], ["N", 0.3333, 0.1667, 0.0679], ["N", 0.5, 0.5, 0.0679], ["N", 0.6667, 0.8333, 0.0679], ["N", 0.5, 0.0, 0.0679], ["N", 0.6667, 0.3333, 0.0679], ["N", 0.8333, 0.6667, 0.0679], ["N", 0.8333, 0.1667, 0.0679], ["Ga", 0.0, 0.5, 0.1089], ["Ga", 0.1667, 0.8333, 0.1089], ["Ga", 0.0, 0.0, 0.1089], ["Ga", 0.1667, 0.3333, 0.1089], ["Ga", 0.3333, 0.6667, 0.1089], ["Ga", 0.3333, 0.1667, 0.1089], ["Ga", 0.5, 0.5, 0.1089], ["Ga", 0.6667, 0.8333, 0.1089], ["Ga", 0.5, 0.0, 0.1089], ["Ga", 0.6667, 0.3333, 0.1089], ["Ga", 0.8333, 0.6667, 0.1089], ["Ga", 0.8333, 0.1667, 0.1089], ["N", 0.1667, 0.6667, 0.1223], ["N", 0.3333, 1.0, 0.1223], ["N", 0.1667, 0.1667, 0.1223], ["N", 0.3333, 0.5, 0.1223], ["N", 0.5, 0.8333, 0.1223], ["N", 0.5, 0.3333, 0.1223], ["N", 0.6667, 0.6667, 0.1223], ["N", 0.8333, 1.0, 0.1223], ["N", 0.6667, 0.1667, 0.1223], ["N", 0.8333, 0.5, 0.1223], ["N", 0.0, 0.8333, 0.1223], ["N", 1.0, 0.3333, 0.1223], ["Ga", 0.1667, 0.6667, 0.1633], ["Ga", 0.3333, 1.0, 0.1633], ["Ga", 0.1667, 0.1667, 0.1633], ["Ga", 0.3333, 0.5, 0.1633], ["Ga", 0.5, 0.8333, 0.1633], ["Ga", 0.5, 0.3333, 0.1633], ["Ga", 0.6667, 0.6667, 0.1633], ["Ga", 0.8333, 1.0, 0.1633], ["Ga", 0.6667, 0.1667, 0.1633], ["Ga", 0.8333, 0.5, 0.1633], ["Ga", 0.0, 0.8333, 0.1633], ["Ga", 1.0, 0.3333, 0.1633], ["N", 0.0, 0.5, 0.1768], ["N", 0.1667, 0.8333, 0.1768], ["N", 0.0, 0.0, 0.1768], ["N", 0.1667, 0.3333, 0.1768], ["N", 0.3333, 0.6667, 0.1768], ["N", 0.3333, 0.1667, 0.1768], ["N", 0.5, 0.5, 0.1768], ["N", 0.6667, 0.8333, 0.1768], ["N", 0.5, 0.0, 0.1768], ["N", 0.6667, 0.3333, 0.1768], ["N", 0.8333, 0.6667, 0.1768], ["N", 0.8333, 0.1667, 0.1768], ["Ga", 0.0, 0.5, 0.2178], ["Ga", 0.1667, 0.8333, 0.2178], ["Ga", 0.0, 0.0, 0.2178], ["Ga", 0.1667, 0.3333, 0.2178], ["Ga", 0.3333, 0.6667, 0.2178], ["Ga", 0.3333, 0.1667, 0.2178], ["Ga", 0.5, 0.5, 0.2178], ["Ga", 0.6667, 0.8333, 0.2178], ["Ga", 0.5, 0.0, 0.2178], ["Ga", 0.6667, 0.3333, 0.2178], ["Ga", 0.8333, 0.6667, 0.2178], ["Ga", 0.8333, 0.1667, 0.2178], ["N", 0.1667, 0.6667, 0.2312], ["N", 0.3333, 1.0, 0.2312], ["N", 0.1667, 0.1667, 0.2312], ["N", 0.3333, 0.5, 0.2312], ["N", 0.5, 0.8333, 0.2312], ["N", 0.5, 0.3333, 0.2312], ["N", 0.6667, 0.6667, 0.2312], ["N", 0.8333, 1.0, 0.2312], ["N", 0.6667, 0.1667, 0.2312], ["N", 0.8333, 0.5, 0.2312], ["N", 0.0, 0.8333, 0.2312], ["N", 1.0, 0.3333, 0.2312], ["H", 0.3333, 1.0, 0.2526], ["H", 0.1667, 0.1667, 0.2526], ["H", 0.3333, 0.5, 0.2526], ["H", 0.5, 0.8333, 0.2526], ["H", 0.6667, 0.6667, 0.2526], ["H", 0.6667, 0.1667, 0.2526], ["H", 0.8333, 0.5, 0.2526], ["H", 0.0, 0.8333, 0.2526], ["H", 1.0, 0.3333, 0.2526], ["Si", 0.1119, 0.4662, 0.7738], ["O", 0.2681, 0.3222, 0.8432], ["Si", 0.2201, 0.8159, 0.8946], ["N", 0.5187, 0.5302, 0.7837], ["O", 0.0866, 0.1798, 0.8016], ["O", 0.5768, 0.5458, 0.6862], ["Si", 0.2962, 0.9648, 0.7073], ["Si", 0.9683, 0.7015, 0.8539], ["O", 0.0809, 0.8983, 0.659], ["O", 0.4755, 0.9999, 0.9588], ["O", 0.6187, 0.3327, 0.962], ["N", 0.8769, 0.6948, 0.6235], ["O", 0.5927, 0.0252, 0.8958], ["O", 0.8579, 0.8363, 0.9158], ["O", 0.912, 0.6119, 0.7602], ["Si", 0.3857, 0.4646, 0.861], ["N", 0.8259, 0.7158, 0.8612], ["O", 0.5381, 0.9568, 0.8392], ["Sr", 0.2185, 0.0954, 0.8864], ["O", 0.8593, 0.0679, 0.8506], ["O", 0.176, 0.6838, 0.9171], ["Si", 0.7994, 0.5334, 0.7361], ["N", 0.239, 0.4723, 0.7977], ["O", 0.5467, 0.0499, 0.6291], ["O", 0.3326, 0.5056, 0.8882], ["O", 0.868, 0.1604, 0.9574], ["N", 0.0294, 0.3041, 0.7589], ["Si", 0.6745, 0.8425, 0.6544], ["Sr", 0.2723, 0.7761, 0.8234], ["Si", 0.3233, 0.988, 0.9502], ["O", 0.4645, 0.3123, 0.9172], ["Si", 0.8403, 0.3134, 0.6962], ["O", 0.4918, 0.2664, 0.7894], ["N", 0.4419, 0.4505, 0.6351], ["Sr", 0.4766, 0.7363, 0.9181], ["Si", 0.7505, 0.6449, 0.6842], ["O", 0.6553, 0.7949, 0.8843], ["N", 0.305, 0.1353, 0.6276], ["Si", 0.2422, 0.9788, 0.6455], ["O", 0.0408, 0.3315, 0.837], ["O", 0.8443, 0.699, 0.9628], ["O", 0.1822, 0.0159, 0.7147], ["O", 0.7401, 0.4753, 0.7993], ["Si", 0.9515, 0.1602, 0.7822], ["Sr", 0.8181, 0.0415, 0.8978], ["O", 0.7074, 0.2283, 0.6732], ["N", 0.0013, 0.7021, 0.8183], ["O", 0.9054, 0.3208, 0.8981], ["O", 0.5179, 0.7173, 0.6608], ["O", 0.317, 0.5105, 0.6826], ["O", 0.3318, 0.9847, 0.6737], ["O", 0.6819, 0.8566, 0.6217], ["O", 0.6495, 0.5813, 0.9083], ["O", 0.9843, 0.5248, 0.6287], ["Si", 0.453, 0.5482, 0.6645], ["O", 0.2914, 0.9586, 0.916], ["O", 0.1926, 0.5884, 0.7499], ["O", 0.691, 0.8243, 0.9584], ["O", 0.2308, 0.7979, 0.7157], ["Sr", 0.2936, 0.0888, 0.7665], ["N", 0.693, 0.3653, 0.8884], ["O", 0.8343, 0.163, 0.8031], ["Si", 0.8456, 0.392, 0.8767], ["O", 0.8041, 0.4113, 0.7165], ["Sr", 0.1747, 0.6179, 0.6723], ["Si", 0.2969, 0.7599, 0.7446], ["Sr", 0.9973, 0.1796, 0.6616], ["O", 0.3214, 0.2742, 0.7312], ["O", 0.9635, 0.9812, 0.625], ["Si", 0.5906, 0.4298, 0.7814], ["O", 0.7969, 0.2834, 0.8481], ["Sr", 0.578, 0.2726, 0.8373], ["O", 0.4145, 0.0778, 0.8641], ["O", 0.0308, 0.5378, 0.9613], ["N", 0.1908, 0.836, 0.9638], ["N", 0.1168, 0.8263, 0.8712], ["O", 0.4333, 0.0675, 0.7248], ["N", 0.8692, 0.0382, 0.7577], ["N", 0.3358, 0.1435, 0.9607], ["O", 0.447, 0.5843, 0.8367], ["O", 0.7025, 0.9939, 0.6662], ["O", 0.3577, 0.8203, 0.8794], ["Si", 0.915, 0.5779, 0.7949], ["O", 0.9982, 0.4873, 0.7912], ["Si", 0.164, 0.328, 0.8197], ["Sr", 0.6836, 0.8286, 0.8349], ["O", 0.4969, 0.4115, 0.8673], ["Si", 0.4645, 0.3094, 0.9516], ["Si", 0.3004, 0.2773, 0.6421], ["O", 0.3058, 0.8588, 0.7704], ["Si", 0.4251, 0.5828, 0.8017], ["N", 0.9801, 0.9887, 0.962], ["Si", 0.8776, 0.2055, 0.8364], ["Si", 0.5891, 0.4248, 0.896], ["Si", 0.9457, 0.1705, 0.7343], ["Si", 0.6863, 0.1133, 0.6477], ["O", 0.0512, 0.1643, 0.9167], ["O", 0.987, 0.3916, 0.6813], ["O", 0.472, 0.7443, 0.7964], ["O", 0.831, 0.1856, 0.715], ["Si", 0.2098, 0.1779, 0.7077], ["O", 0.0541, 0.1637, 0.7115], ["O", 0.3027, 0.6591, 0.9602], ["Sr", 0.6897, 0.2127, 0.9299], ["N", 0.2677, 0.2311, 0.6756], ["Sr", 0.5267, 0.2838, 0.6979], ["Sr", 0.5965, 0.9519, 0.7664], ["Sr", 0.413, 0.5331, 0.7337], ["Si", 0.8437, 0.8331, 0.9501], ["Si", 0.488, 0.9832, 0.8693], ["O", 0.4496, 0.4381, 0.9636], ["O", 0.1386, 0.2909, 0.9632], ["Si", 0.8444, 0.5373, 0.6361], ["O", 0.8152, 0.5545, 0.6694], ["N", 0.7967, 0.7998, 0.6673], ["Si", 0.0129, 0.1464, 0.9498], ["O", 0.8051, 0.6554, 0.7159], ["O", 0.8252, 0.1836, 0.6277], ["O", 0.9539, 0.5481, 0.8661], ["O", 0.1717, 0.2936, 0.6266], ["O", 0.4421, 0.7726, 0.7351], ["Si", 0.9319, 0.8424, 0.6426], ["Sr", 0.1294, 0.4206, 0.9189], ["Si", 0.1689, 0.6828, 0.9519], ["O", 0.705, 0.4004, 0.6248], ["O", 0.2345, 0.8561, 0.6249], ["O", 0.6388, 0.441, 0.7474], ["Si", 0.7547, 0.7268, 0.8907]]}, "definitions": "The barrier for holes is the channel's valence edge less the insulator's, and that for electrons is the insulator's conduction edge less the channel's. By our own rule, the glass's valence edge passes over one filled level for every 20 anions, which in oxides usually puts it 0.2 to 0.7 eV under the highest, and with nitrogen can put it further. Its conduction edge passes over up to as many empty levels that are spread over fewer than ten atoms.", "run_times": ["r²SCAN and HSE06 on the channel's crystal (4 atoms): 11 s on 16 vCPUs (Intel Xeon).", "melt, quench and vibrations of the glass with PET-MAD, 6 runs (117 atoms): 1,943 to 2,346 s each on 4 vCPUs (AMD EPYC).", "r²SCAN relaxation of the glass in the DFT code, 6 runs (117 atoms): 270 to 652 s each on 16 vCPUs (AMD EPYC, Intel Xeon).", "levels of the glass in the DFT code, once with HSE06 and twice with dielectric-dependent PBE0, 6 runs (117 atoms): 281 to 407 s each on 16 vCPUs (Intel Xeon).", "melt and quench of the insulator on the channel with PET-MAD, 10 runs (296 atoms): 750 to 1,705 s each on 16 vCPUs (AMD EPYC, Intel Xeon).", "r²SCAN relaxation of the stack in the DFT code, 10 runs (386 atoms): 484 to 1,129 s each on 16 vCPUs (Intel Xeon)."]}